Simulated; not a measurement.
{"formula": "CoNi4Al5", "space_group": "P4/mmm", "property": "relaxed structure and formation energy", "method": {"name": "r²SCAN", "program": "dft", "known_error": "On magnetic metals in our tests, it missed measured formation enthalpies by 0.08 eV per atom and volumes by 2% on average. Its competing phases and elements may have used any of our builds. Put on one zero, their energies agreed within 0.13 meV per atom in nine of ten, but about one magnetic run in fifty ended in another state."}, "notes": ["A learned potential took the relaxation's first steps, and DFT finished it. No distortion of lower symmetry was looked for, except any that an order of spins or orbitals brings, so the crystal may be unstable against one.", "The hull is built from a list of measured and predicted phases of these elements, in the same method. Most of those were relaxed by a learned potential and then loosely by DFT, which in a few left the potential's cell as it was.", "In our tests the cohesive energies of 22 transition metals missed by 0.4 eV per atom on average, and a compound carries its elements' errors in proportion.", "The states at the Fermi level are averaged over about 0.1 eV.", "A label such as Ni1 counts that element's sites, in the structure's order.", "The formation energy is relative to ferromagnetic fcc Co (lower in r²SCAN than its usual form), ferromagnetic fcc Ni and fcc Al.", "Our list of phases has no other structure of this formula, so none was compared.", "r²SCAN puts the magnetic metals Cr, Fe and Co too low in energy beside many of their compounds, so one that has been made can seem unstable, most of all where that element is among its competing phases. In our tests, the formation energies of CoSb, Co₂P, Zr₂Co, HfCo₂, FeGe, FeSi and Cr₃Si lay about 0.1 to 0.2 eV per atom above measured ones, but those of Pt's alloys with Cr or Fe (CrPt₃, FePt, FePt₃ and Fe₃Pt) lay about as far below.", "r²SCAN can give a metal moments that are too large, or that the real one lacks, and can choose the wrong order."], "caution": "Some of these results are doubtful; see the notes after them.", "values": {"formation_energy_eV_per_atom": -0.646, "energy_above_hull_meV_per_atom": 5, "cohesive_energy_eV_per_atom": 4.78, "band_gap_eV": 0.0, "states_at_fermi_level_per_eV_per_atom": 0.38, "unenhanced_sommerfeld_coefficient_mJ_per_K2_per_mol_of_atoms": 0.9, "density_g_per_cm3": 6.1, "volume_Å3_per_atom": 11.68, "magnetic_order": "ferromagnetic", "kind_of_order_is_decided_in_this_method": false, "net_moment_μB_per_formula_unit": 0.64, "dimensions_of_bonding": 3, "is_polar": false, "nearest_neighbours_Å": {"Co–Al": 2.45, "Ni–Al": 2.47}, "neighbours": {"Co": "8 Al at 2.45 Å, 2 Ni at 2.83 Å and 4 Co at 2.86 Å", "Ni1": "8 Al (4 at 2.48 and 4 at 2.49 Å), 1 Co at 2.83 Å and 5 Ni (1 at 2.85 and 4 at 2.86 Å)", "Ni2": "8 Al (4 at 2.47 and 4 at 2.49 Å) and 6 Ni (1 at 2.85, 4 at 2.86 and 1 at 2.89 Å)", "Al1": "8 Ni at 2.49 Å and 6 Al at 2.86 Å", "Al2": "4 Co at 2.45 Å, 4 Ni at 2.49 Å and 6 Al (1 at 2.77, 4 at 2.86 and 1 at 2.88 Å)", "Al3": "8 Ni (4 at 2.47 and 4 at 2.48 Å) and 6 Al (5 at 2.86 and 1 at 2.88 Å)"}, "lowest_mixture_of_other_formulas": [{"formula": "NiAl", "space_group": "Pm-3m", "share_of_atoms": 0.6, "formation_energy_eV_per_atom": -0.676, "structure_is_from": "the Materials Project"}, {"formula": "CoNiAl2", "space_group": "Fm-3m", "share_of_atoms": 0.4, "formation_energy_eV_per_atom": -0.613, "structure_is_by_analogy": true}], "energy_above_that_mixture_meV_per_atom": 5}, "structure": {"cell": {"a": 2.863, "c": 14.246}, "sites": [["Co", "1a", 0, 0, 0], ["Ni", "2g", 0, 0, 0.1987], ["Ni", "2g", 0, 0, 0.3986], ["Al", "1d", 0.5, 0.5, 0.5], ["Al", "2h", 0.5, 0.5, 0.0972], ["Al", "2h", 0.5, 0.5, 0.299]], "relaxed_in": "r²SCAN", "before_relaxation": {"source": "a calculated one from the Alexandria database", "space_group": "P4/mmm", "cell": {"a": 2.887, "c": 14.399}, "sites": [["Co", "1a", 0, 0, 0], ["Ni", "2g", 0, 0, 0.1987], ["Ni", "2g", 0, 0, 0.3989], ["Al", "1d", 0.5, 0.5, 0.5], ["Al", "2h", 0.5, 0.5, 0.098], ["Al", "2h", 0.5, 0.5, 0.2995]]}}, "notes_on_the_results": {"notes": ["The relaxed crystal is itself among the listed phases, one from Alexandria.", "The magnetic order is undecided, since the lowest states are too close to rank with confidence."]}, "run_times": {"relaxation_and_ground_state": ["The learned potential PET-OMat, first guess at the structure, which DFT may not use (10 atoms): 7 s on 4 vCPUs (AMD EPYC).", "r²SCAN single point, 5 runs (10 atoms): from 8 s (72 k-points, spin-polarised) to 15 s (512 k-points, spin-polarised, light settings) on 4 vCPUs (AMD EPYC), summing to 58 s.", "r²SCAN single point, 12 runs (spin-polarised): from 10 s (20 atoms, 200 k-points, light settings) to 82 s (40 atoms, 242 k-points) on 16 vCPUs (AMD EPYC), summing to 5.4 min.", "r²SCAN relaxation, 4 runs (spin-polarised): from 11 s (10 atoms, 324 k-points, 6 steps) to 84 s (40 atoms, 242 k-points, 4 steps) on 16 vCPUs (AMD EPYC), summing to 3.0 min.", "r²SCAN single point with band energies (10 atoms, 968 k-points, bands at 198 k-points, spin-polarised): 16 s on 16 vCPUs (AMD EPYC).", "Together these used 2.4 vCPU-hours."]}}